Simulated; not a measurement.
{"formula": "ZnTe", "space_group": "F-43m", "property": "the optical frequencies, with the atoms that move in each", "method": {"name": "lattice dynamics at Γ, starting from the crystal as relaxed in PBE", "program": "our DFT code", "run_in": "PBE", "as_run": ["Our DFT code calculated the vibrations at Γ by perturbation theory in PBE, for the relaxed crystal."], "in_general": "The harmonic frequencies at the zone centre of the primitive cell are calculated in the ground state's own method and magnetic order, for a metal or an insulator. They leave out the longitudinal shift, anharmonicity and the rest of the zone, so they can't show that a crystal is stable. Against 15 or more crystals' measurements, r²SCAN's and HSE06's highest frequency was typically 2 or 3% off, more if soft. Our DFT code gives the force constants, or VASP the forces on displaced atoms, from which our own scripts take them. The scripts impose the crystal's symmetry and the acoustic sum rule, and find the modes."}, "notes": ["Our DFT code calculated the vibrations at Γ by perturbation theory in PBE, for the relaxed crystal."], "values": {"lowest_optical_vibration_at_Γ_in_cm⁻¹": 168, "highest_vibration_at_Γ_without_the_longitudinal_shift_in_cm⁻¹": 168}, "structure": {"cell": {"a": 6.181}, "sites": [["Zn", "4a", 0, 0, 0], ["Te", "4c", 0.25, 0.25, 0.25]], "relaxed_in": "PBE", "starting_structure": "a measured one from the Crystallography Open Database"}, "notes_on_the_results": {"notes": ["Optical vibrations at Γ in cm⁻¹: 168 (×3). Its kinetic energy is 66% Zn and 34% Te. In a polar crystal these are the transverse frequencies.", "Each element's frequency in cm⁻¹, if one of its atoms moved in every primitive cell, all in step, with the other atoms held, as a root mean square over sites and directions: Zn 137 and Te 98. The root mean square of all the frequencies at Γ, with the three acoustic ones as zero, is 119 cm⁻¹."]}, "run_times": {"this_calculation": ["Our DFT code, PBE DFPT Γ-point phonons with their ground state (2 atoms, 7×7×7 k-mesh): 5 s on 4 vCPUs (Intel Xeon)."]}}